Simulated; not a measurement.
{"formula": "Pd2AuSi4", "space_group": "R-3m", "property": "optical response and colour of a metal", "method": {"name": "r²SCAN", "program": "dft", "known_error": "In our tests on 21 metals, its reflectance near 633 nm missed the measured one by 4 percentage points in the median, but by 19 to 28 in copper, TiN and AuAl₂, and in an earlier test by 38 in VN."}, "notes": ["The spectrum is that of independent particles, without local fields or spin–orbit coupling. The free electrons' damping isn't calculated, but taken as 0.1 eV. The transitions between bands are smeared by 0.1 eV, and their lifetimes, which would smooth peaks and dips, are left out.", "A reflectance is a flat surface's at normal incidence, and the colour is that of its mirror reflection in daylight. They and ε are means over polarisations. The film is free-standing and has that mean ε, and the sunlight is AM1.5G. The sphere is far smaller than the wavelength, and a value for a range is a mean over photon energy. The dip is the lowest clear local minimum from 390 to 750 nm, and its place is only rough.", "The lowest plasmon is taken as the first energy at which ε₁ rises through zero with an ε₂ under 2, or under 5 if that zero is sharp. The strongest peak of energy loss can lie far higher. Over 8 eV ε₁ often grazes zero, so the plasmon can be many eV wide, and another zero could have counted. Its energy hasn't been tested against measurement."], "values": {"unscreened_plasma_energy_of_free_electrons_eV": 6.04, "least_unscreened_plasma_energy_over_polarisations_eV": 5.36, "polarisation_of_plasmon_and_onset": "across c", "lowest_plasmon_eV": 17.77, "interband_onset_eV": null, "reflectance_percent": {"450 nm": 49, "550 nm": 53, "633 nm": 58, "650 nm": 59}, "permittivity_at_633_nm": {"ε1": -5.6, "ε2": 16}, "dip_in_reflectance": {"wavelength_nm": 440, "reflectance_percent": 49}, "interband_ε2": {"0.5 eV": 69, "0.75 eV": 35, "1 eV": 29, "1.25 eV": 27, "1.5 eV": 22, "2 eV": 16, "3 eV": 15, "5 eV": 6.7}, "plasmonic_quality_−ε1/ε2_at_633_nm": 0.34, "colour_CIELAB": {"L*": 78, "a*": 3, "b*": 4, "C*": 5}, "sunlight_absorbed_by_an_opaque_piece_percent": 36, "daylight_through_a_10_nm_film_percent": 28, "width_of_hyperbolic_range_eV": 0.0, "absorption_of_a_small_sphere_in_water_um2_per_um3": {"400 to 700 nm": 17, "700 to 1350 nm": 5.0}, "mean_interband_ε2_from_800_to_2500_nm": 33}, "structure": {"cell": {"a": 3.879, "c": 26.36}, "sites": [["Pd", "6c", 0, 0, 0.1024], ["Au", "3a", 0, 0, 0], ["Si", "6c", 0, 0, 0.1944], ["Si", "6c", 0, 0, 0.3871]], "relaxed_in": "r²SCAN", "starting_structure": "a guess, made by putting other elements into a known structure and scaling its cell"}, "ground_state": {"method": "r²SCAN", "program": "dft", "energy_above_hull_meV_per_atom": 152, "magnetic_order": "none"}, "notes_on_the_results": {"notes": ["The free electrons' plasma energy is 6.04 eV (6.4 across c and 5.4 along c). The plasmon is given for light polarised across c, where the crystal conducts best. With the transitions between bands, the lowest plasmon lies at 17.77 eV, where that polarisation's ε₁ rises through zero and ε₂, with the free electrons' part, is 0.71.", "For light polarised across c, the ε₂ of the transitions between bands is already over 1 at 0.3 eV, the lowest energy that is looked at, so no onset is given. A clear window, in which it stays under 1 just above the plasmon, is looked for only where the plasmon lies under 5 eV.", "At 633 nm, depending on the polarisation, it reflects 59% across c and 55% along c, a contrast of 4 points.", "The absorption of a small sphere of it in water has no strong, clear peak between 0.5 and 5 eV, but rises to 76 μm² per μm³ by 5 eV. The sphere's plasmon needs ε₁ near −3.5 and a small ε₂.", "From 2.41 eV to 3.57 eV, ε₁ is negative for one polarisation and positive for another. But to count as hyperbolic it has to be larger in size than ε₂ in both, and no such range is 0.05 eV wide. Within that stretch it comes nearest at 3.05 eV, where ε is −3.3 + 16i across c and 3.2 + 15i along c."]}, "run_times": {"this_property": ["r²SCAN single point with independent-particle optics (7 atoms, 675 k-points, 82 bands, k·p interpolation between the k-points): 56 s on 4 vCPUs (AMD EPYC)."]}}